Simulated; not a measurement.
{"formula": "CaAu3Sb2", "space_group": "Immm", "property": "orbital make-up of the electronic states", "method": {"name": "r²SCAN, with Löwdin's projections of the states", "program": "our DFT code", "known_error": "In our tests on 61 crystals, our DFT code and VASP agreed within 0.05 eV on a centre and 1 point on a share nine times in ten, but another choice of orbitals often changes a share by 10 to 60% of itself, and typically moves a centre by 0.1 eV, or by 0.3 for an early metal's d and 0.7 for a metal's p."}, "notes": ["Our DFT code projects the states on free atoms' orbitals, made orthogonal by Löwdin's method, and our own script averages over energy, so counts and shares are approximate.", "A shell's centre is the mean energy of the middle 80% of its filled states, over all its element's atoms, and its marks are the means around their 10% and 90% points. Its count includes its share of the bonds, so a formally empty shell has one too.", "Energies are from the Fermi level, and states are counted down to −12 eV, or −17 for Sb 5s and Sb 5p. A shell may have gaps between its marks, so its centre is a mean and needn't be a level. Weight in a distant band can pull a mark far out, and the centre too.", "Densities of states are of both spins, and are converged to about 5%, except beside narrow peaks and in dips. Those at the Fermi level are averaged over about 0.1 eV, so beside a steep edge they take in its tail.", "The rest of the states lies in shells that aren't named, such as most elements' outer s, or in no orbital, as between the atoms. Most metals' empty p shells aren't projected on, so their neighbours' counts and shares take in part of that weight.", "The empty d shell of Ca is projected on for the shares, and not for the counts.", "The d shell of Ca is wide enough to take in part of the neighbours' states, so its weight at the Fermi level can be too high.", "These states are calculated without spin–orbit coupling, which would split Au 5d and Sb 5p."], "values": {"filled_shells": {"Au 5d": {"electrons_per_atom": 9.7, "centre_eV": -4.8, "lower_mark_eV": -6.0, "upper_mark_eV": -3.3}, "Sb 5s": {"electrons_per_atom": 1.8, "centre_eV": -9.71, "lower_mark_eV": -11.5, "upper_mark_eV": -3.0}, "Sb 5p": {"electrons_per_atom": 3.8, "centre_eV": -3.67, "lower_mark_eV": -6.6, "upper_mark_eV": -0.7}}, "states_at_the_fermi_level_per_eV_per_atom": 0.28, "mean_states_per_eV_per_atom_in_ranges_from_the_fermi_level": {"−1.5 to 0 eV": 0.36, "−0.3 to 0 eV": 0.27, "0 to 0.3 eV": 0.25, "0 to 1.5 eV": 0.35}, "shares_at_the_fermi_level_percent": {"Sb 5p": 47, "Au 5d": 13, "Ca 3d": 12, "Sb 5s": 4, "the rest": 25}, "states_at_the_fermi_level_per_eV_per_atom_of_its_element": {"Ca 3d": 0.19, "Au 5d": 0.074, "Sb 5s": 0.031, "Sb 5p": 0.39}}, "structure": {"cell": {"a": 5.051, "b": 7.429, "c": 14.718}, "sites": [["Ca", "4i", 0, 0, 0.1367], ["Au", "4g", 0, 0.3131, 0], ["Au", "8l", 0, 0.2173, 0.3095], ["Sb", "4h", 0, 0.3038, 0.5], ["Sb", "4j", 0.5, 0, 0.3182]], "relaxed_in": "r²SCAN", "starting_structure": "a calculated one from the Alexandria database"}, "ground_state": {"method": "r²SCAN", "program": "our DFT code", "energy_above_hull_meV_per_atom": 75, "magnetic_order": "none"}, "notes_on_the_results": {"notes": ["Within 1.5 eV of the Fermi level the density of states, per eV and atom and averaged over about 0.1 eV, is highest (0.50) at −1.00 eV. Within 1.5 eV of the Fermi level it is lowest (0.23) at +0.20 eV."]}, "run_times": {"this_property": ["Our DFT code, r²SCAN single point with density of states, 2 runs (12 atoms, 8×8×8 k-mesh, 14×14×14 k-mesh for the density of states): 59 s to 2.9 min each on 16 vCPUs.", "Of these, the runs added for the analysis of the shells (methods run: r²SCAN) used 46 vCPU-minutes.", "Of these, the runs added for the analysis of the Fermi level (methods run: r²SCAN) used 16 vCPU-minutes.", "A calculation may also rest on runs that weren't added for it."]}}